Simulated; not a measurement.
{"material": "amorphous SiO₂/largely crystalline HfO₂ with an oxide layer of 50% La and 50% Lu, at 10.9×10¹⁴ cations/cm²", "family": "thinner and thicker dipole layers between amorphous silica and largely crystalline hafnia", "design": {"dopant": "La", "codopant": "Lu", "share": 50, "cations": 12}, "added_cations_1e14_per_cm2": {"La": 5.44, "Lu": 5.44}, "method": "Learned potentials made this structure. NEP89 quenched the two films, and PET-MAD relaxed them, and then, with every mass set to 25 u, melted the middle of the stack at 5000 K, held it at 3200 K for 4.5 ps, cooled it to 1400 K in 9 ps and then to 100 K, and relaxed it. r²SCAN at 500 eV (PAW, Γ point, dipole correction) then relaxed it for up to 12 steps, towards 0.12 eV/Å. Atoms tagged 0 stayed where the potentials put them, and those tagged 2 moved as one body. The undoped stacks' and crystalline oxides' values were calculated beforehand in the DFT code, with the same PAW files. A threshold shift is the vacuum step of a blank, which is the same stack with a layer of HfO₂, less this stack's. The blank's layer has as many cations as this one. What HSE06 adds to the blank is taken from a blank with eight. No cell was tested for whether bonds still join the silica to the hafnia.", "check_against_measurements": "At this dose the method failed its check. With La, Al and Y, mean shifts from the blank were 0.37 V off, where predicting no shift gives 0.29, though the three came out in the measured order. From the stack with no layer, which wasn't the check's zero, they were 0.20 V off. The measured values were interpolated or scaled from other doses, and the other elements and quantities are unchecked at this one. Measured with La alone, in other stacks: −55 mV for each 10¹⁴/cm² (Suarez-Segovia et al., IEEE Electron Device Letters), and −0.35 V from a cap of unknown dose (Sato et al., VLSI Symposium 2008). No measured shift was compared for Lu.", "limits": "There is no silicon channel, gate metal or fixed charge, and the layer was put at the interface by hand. The potentials have no explicit long-range electrostatics. PET-MAD's energies favour large dipoles more than r²SCAN's do, so it probably exaggerates differences between layers. The slab's free faces can set its gap. The melt's height is fixed by an assumed volume for each oxide, which the added thickness mostly repeats.", "note": "This is one small glass. Its step scatters from glass to glass by 0.6 to 1.2 V, depending on the layer, so only the mean of many is a prediction. A state's shares are as the DFT code divides it among the atoms, and another division would give other shares.", "zero_of_the_shifts": "The blank only adds HfO₂ to HfO₂, which should shift nothing, yet its vacuum step lies 0.41 ± 0.05 V from that of the stack with no layer, for an unknown cause. So the zero of these shifts is unsure by about that much, and those from the blank were mostly more negative than the measured ones.", "threshold_shift_of_all_cells_V": {"mean": -0.626, "standard_error": 0.07, "cells": 127, "mean_from_the_stack_with_no_layer": -0.213}, "r2SCAN": {"vacuum_step_hafnia_less_silica_eV": -1.365, "slab_gap_eV": 4.412, "highest_filled_state_shares": {"O": 0.92, "Si": 0.0, "Hf": 0.03, "Lu": 0.03, "La": 0.02}, "lowest_empty_state_shares": {"O": 0.4, "Si": 0.0, "Hf": 0.57, "Lu": 0.01, "La": 0.02}, "threshold_shift_V": -0.383, "largest_force_left_eV_per_angstrom": 0.377, "dopants": {"La": {"effective_coordination_number": 5.93, "oxygen_bond_angstrom": 2.445, "share_of_its_oxygens_on_Si": 0.35, "share_of_its_oxygens_on_Hf": 0.65}, "Lu": {"effective_coordination_number": 5.17, "oxygen_bond_angstrom": 2.191, "share_of_its_oxygens_on_Si": 0.56, "share_of_its_oxygens_on_Hf": 0.41}}, "Si_O_Si_bridges": 39, "oxygens_on_one_Si": 18, "O_O_bonds": 0}, "structure_from_the_learned_potentials": {"cell_angstrom": [10.5, 10.5, 31.0], "elements": "O Si O O O Si Si Si Si O O Si O O O O Si O O O O O O Si O Si O O O O O Si O O O O Si O O Si O O Si O Si Si O O O Si Si Si Si O Si Si O Si O O O Si Si O O O O O O O O O O Hf O O O Hf Hf Hf O O O Hf O O O O Hf Hf Hf Hf O Hf Hf O O O O O Hf Hf O O O Hf Hf Hf O O O O O O O Hf O O O O O O O Hf O O Hf Hf Hf O O Hf O O O O Hf O O O O O O Hf Lu O La O O O O O O Lu O O Lu La O La Lu O La O O O O Lu O Lu La O La O", "tags": "100111011111110000011000110101110111101010111000010100011101000001110001222211122121211111112122112221212221222211121112211212122111221122112212111111111111111111111111111111", "positions_angstrom": [[1.086, 6.239, 12.546], [4.524, 10.298, 6.02], [1.972, 4.996, 6.566], [3.517, 10.412, 10.16], [3.74, 4.451, 13.055], [2.779, 8.126, 16.278], [3.104, 3.962, 7.136], [1.203, 2.212, 12.308], [9.035, 1.165, 11.354], [0.754, 8.234, 10.601], [2.43, 2.788, 11.406], [9.076, 8.137, 14.167], [2.296, 8.441, 12.604], [7.656, 4.765, 11.217], [4.598, 0.019, 7.658], [3.506, 0.895, 5.357], [0.924, 6.164, 7.031], [7.426, 4.479, 6.413], [9.435, 8.549, 8.73], [9.458, 6.389, 10.357], [7.76, 2.174, 11.403], [1.912, 10.171, 6.962], [0.801, 6.593, 8.6], [9.848, 1.529, 6.364], [8.305, 2.21, 17.995], [9.055, 0.541, 14.462], [3.828, 8.836, 5.796], [9.412, 9.519, 14.953], [4.62, 3.964, 6.469], [4.361, 1.718, 12.778], [5.434, 8.725, 9.488], [10.337, 7.471, 9.53], [3.237, 8.404, 8.314], [1.286, 8.318, 16.946], [4.718, 6.133, 10.076], [7.599, 1.147, 14.953], [0.855, 7.818, 12.157], [7.57, 10.186, 7.613], [6.214, 3.573, 13.116], [2.565, 8.672, 6.84], [5.064, 9.302, 13.397], [9.697, 3.078, 6.771], [7.59, 3.529, 12.274], [6.137, 7.569, 11.712], [5.849, 7.317, 10.137], [2.15, 1.126, 6.24], [9.974, 0.565, 7.677], [9.91, 5.659, 6.647], [6.497, 2.114, 7.0], [4.704, 4.605, 9.494], [7.138, 0.727, 6.43], [5.991, 7.962, 13.278], [8.919, 4.444, 7.119], [8.658, 4.427, 8.737], [4.135, 9.626, 8.943], [8.188, 5.498, 9.882], [10.424, 2.007, 11.303], [3.893, 3.132, 12.056], [6.092, 4.233, 8.615], [2.57, 6.967, 15.141], [2.488, 2.455, 7.136], [8.942, 10.105, 8.495], [6.124, 3.7, 7.072], [1.508, 7.546, 6.357], [8.492, 1.073, 5.585], [7.135, 6.648, 9.408], [8.836, 0.215, 10.04], [9.929, 8.236, 12.792], [3.309, 4.565, 8.601], [6.03, 0.002, 5.484], [0.724, 1.404, 5.507], [4.74, 3.571, 10.729], [3.578, 2.722, 23.825], [5.328, 3.838, 24.107], [0.081, 5.249, 23.625], [5.321, 5.209, 25.575], [1.84, 9.224, 21.977], [7.183, 0.063, 21.53], [7.208, 5.285, 21.445], [7.08, 1.256, 25.216], [7.078, 10.499, 23.634], [7.407, 9.492, 19.835], [1.827, 10.459, 25.588], [7.08, 0.337, 18.246], [7.075, 7.973, 23.817], [5.312, 9.803, 21.924], [1.73, 1.199, 21.455], [5.48, 1.522, 17.496], [1.945, 7.871, 20.324], [3.454, 0.08, 21.391], [0.122, 5.107, 21.511], [3.278, 5.606, 18.352], [3.566, 5.249, 23.625], [8.757, 2.62, 20.028], [8.831, 3.837, 24.109], [8.824, 5.212, 25.576], [2.074, 1.311, 17.51], [4.013, 1.393, 19.92], [8.833, 10.46, 25.586], [5.328, 10.46, 25.589], [5.325, 9.09, 24.116], [3.448, 5.235, 21.532], [3.575, 10.498, 23.632], [5.705, 9.429, 17.756], [0.08, 2.722, 23.827], [3.571, 6.5, 25.21], [1.828, 3.84, 24.113], [0.054, 0.067, 21.394], [0.08, 10.5, 23.628], [0.074, 7.974, 23.82], [5.332, 2.402, 25.636], [1.82, 7.653, 25.64], [2.074, 4.386, 17.368], [5.34, 4.464, 21.924], [6.992, 4.466, 15.761], [3.579, 1.253, 25.216], [1.683, 6.478, 21.754], [0.094, 8.914, 19.975], [3.104, 9.442, 19.727], [1.831, 2.402, 25.643], [5.326, 7.65, 25.638], [1.354, 6.399, 19.077], [8.834, 3.989, 21.979], [7.073, 6.503, 25.205], [10.316, 3.966, 19.833], [7.071, 5.248, 23.621], [5.434, 4.524, 14.635], [8.826, 9.09, 24.112], [0.08, 1.251, 25.216], [3.552, 4.118, 19.819], [9.136, 6.458, 21.392], [8.715, 7.957, 20.155], [7.082, 2.723, 23.822], [8.821, 7.652, 25.637], [10.27, 4.26, 15.804], [1.848, 3.964, 21.938], [1.824, 9.09, 24.113], [3.573, 7.973, 23.826], [6.821, 6.908, 20.367], [6.827, 1.479, 20.072], [1.825, 5.21, 25.587], [8.829, 2.403, 25.643], [8.799, 9.252, 21.968], [0.074, 6.504, 25.21], [3.335, 10.322, 12.195], [1.667, 0.838, 13.01], [1.845, 2.822, 15.654], [9.546, 6.816, 14.943], [10.096, 1.423, 15.367], [4.333, 3.031, 15.345], [8.695, 7.087, 18.358], [3.414, 9.613, 15.995], [8.705, 3.679, 13.422], [5.439, 3.091, 19.088], [0.99, 3.345, 13.464], [3.734, 7.376, 17.403], [10.214, 5.022, 13.784], [5.259, 0.905, 14.896], [7.469, 8.158, 13.91], [10.498, 6.202, 17.186], [3.866, 0.044, 18.02], [10.3, 1.125, 19.582], [0.096, 10.3, 17.418], [8.501, 9.873, 17.405], [9.048, 0.45, 12.832], [7.246, 4.074, 19.867], [8.878, 1.302, 21.64], [3.152, 6.526, 13.24], [3.74, 6.714, 20.182], [8.495, 3.008, 15.981], [6.249, 7.173, 18.078], [5.281, 6.636, 14.0], [1.776, 2.572, 19.539], [5.161, 5.045, 17.966]]}, "structure_after_r2SCAN": {"cell_angstrom": [10.5, 10.5, 31.0], "elements": "O Si O O O Si Si Si Si O O Si O O O O Si O O O O O O Si O Si O O O O O Si O O O O Si O O Si O O Si O Si Si O O O Si Si Si Si O Si Si O Si O O O Si Si O O O O O O O O O O Hf O O O Hf Hf Hf O O O Hf O O O O Hf Hf Hf Hf O Hf Hf O O O O O Hf Hf O O O Hf Hf Hf O O O O O O O Hf O O O O O O O Hf O O Hf Hf Hf O O Hf O O O O Hf O O O O O O Hf Lu O La O O O O O O Lu O O Lu La O La Lu O La O O O O Lu O Lu La O La O", "tags": "100111011111110000011000110101110111101010111000010100011101000001110001222211122121211111112122112221212221222211121112211212122111221122112212111111111111111111111111111111", "positions_angstrom": [[1.268, 6.239, 12.334], [4.524, 10.298, 6.02], [1.972, 4.996, 6.566], [3.493, 10.425, 10.135], [3.72, 4.494, 13.014], [2.674, 8.073, 16.083], [3.104, 3.962, 7.136], [1.166, 2.346, 12.001], [9.044, 1.234, 11.241], [0.766, 8.278, 10.541], [2.427, 2.951, 11.167], [9.127, 8.116, 14.103], [2.269, 8.513, 12.603], [7.586, 4.754, 11.188], [4.598, 0.019, 7.658], [3.506, 0.895, 5.357], [0.924, 6.164, 7.031], [7.426, 4.479, 6.413], [9.435, 8.549, 8.73], [9.456, 6.376, 10.353], [7.702, 2.133, 11.483], [1.912, 10.171, 6.962], [0.801, 6.593, 8.6], [9.848, 1.529, 6.364], [8.412, 2.368, 17.642], [9.349, 0.507, 14.241], [3.828, 8.836, 5.796], [9.692, 9.492, 14.751], [4.62, 3.964, 6.469], [4.253, 1.81, 12.648], [5.442, 8.751, 9.489], [10.33, 7.468, 9.52], [3.237, 8.404, 8.314], [1.209, 7.98, 16.828], [4.714, 6.178, 10.048], [7.9, 1.136, 14.702], [0.912, 7.81, 12.072], [7.57, 10.186, 7.613], [6.227, 3.539, 13.237], [2.565, 8.672, 6.84], [5.102, 9.383, 13.336], [9.697, 3.078, 6.771], [7.535, 3.545, 12.288], [6.14, 7.584, 11.705], [5.866, 7.343, 10.125], [2.15, 1.126, 6.24], [9.974, 0.565, 7.677], [9.91, 5.659, 6.647], [6.497, 2.114, 7.0], [4.713, 4.642, 9.471], [7.138, 0.727, 6.43], [6.05, 8.058, 13.263], [8.919, 4.444, 7.119], [8.658, 4.427, 8.737], [4.135, 9.626, 8.943], [8.173, 5.492, 9.878], [10.355, 2.178, 11.027], [3.836, 3.239, 11.956], [6.092, 4.233, 8.615], [2.682, 6.884, 14.968], [2.488, 2.455, 7.136], [8.942, 10.105, 8.495], [6.124, 3.7, 7.072], [1.508, 7.546, 6.357], [8.492, 1.073, 5.585], [7.142, 6.662, 9.394], [8.775, 0.242, 9.991], [9.923, 7.997, 12.692], [3.309, 4.565, 8.601], [6.03, 0.002, 5.484], [0.724, 1.404, 5.507], [4.812, 3.647, 10.726], [3.807, 2.901, 23.359], [5.557, 4.018, 23.64], [0.31, 5.428, 23.158], [5.55, 5.389, 25.109], [2.068, 9.387, 21.517], [7.367, 0.237, 21.084], [7.446, 5.424, 21.029], [7.31, 1.435, 24.75], [7.308, 10.678, 23.168], [7.475, 9.61, 19.402], [2.056, 10.639, 25.122], [7.293, 0.464, 17.82], [7.304, 8.152, 23.351], [5.512, 9.965, 21.48], [1.947, 1.348, 21.033], [5.703, 1.627, 17.035], [2.148, 8.002, 19.955], [3.666, 0.245, 20.918], [0.426, 5.369, 20.941], [3.356, 5.671, 17.912], [3.795, 5.429, 23.159], [8.943, 2.788, 19.622], [9.06, 4.017, 23.643], [9.054, 5.391, 25.11], [2.257, 1.455, 17.158], [4.223, 1.531, 19.448], [9.062, 10.639, 25.12], [5.557, 10.64, 25.123], [5.554, 9.27, 23.65], [3.704, 5.385, 21.082], [3.804, 10.677, 23.166], [5.887, 9.58, 17.201], [0.309, 2.902, 23.361], [3.8, 6.68, 24.744], [2.058, 4.019, 23.647], [0.26, 0.245, 20.945], [0.309, 10.679, 23.162], [0.303, 8.153, 23.354], [5.561, 2.582, 25.17], [2.05, 7.832, 25.174], [2.082, 4.449, 17.106], [5.568, 4.6, 21.503], [7.199, 4.429, 15.655], [3.808, 1.432, 24.75], [2.033, 6.705, 21.482], [0.298, 9.037, 19.556], [3.298, 9.577, 19.271], [2.06, 2.581, 25.177], [5.555, 7.829, 25.172], [1.359, 6.27, 19.104], [9.087, 4.156, 21.49], [7.302, 6.682, 24.739], [10.444, 4.135, 19.302], [7.3, 5.428, 23.154], [5.499, 4.689, 14.858], [9.055, 9.27, 23.646], [0.309, 1.43, 24.75], [3.879, 4.274, 19.323], [9.359, 6.619, 20.936], [8.872, 8.142, 19.77], [7.311, 2.903, 23.356], [9.05, 7.832, 25.171], [10.427, 4.3, 15.51], [2.082, 4.147, 21.414], [2.053, 9.27, 23.647], [3.803, 8.152, 23.36], [6.965, 7.144, 20.189], [6.991, 1.645, 19.657], [2.054, 5.39, 25.12], [9.058, 2.582, 25.177], [8.995, 9.438, 21.506], [0.303, 6.684, 24.744], [3.3, 10.366, 12.164], [1.596, 0.958, 12.694], [1.973, 2.904, 15.265], [9.483, 6.788, 14.91], [10.384, 1.416, 15.104], [4.396, 3.092, 15.234], [8.627, 7.233, 18.032], [2.989, 9.643, 15.823], [8.754, 3.759, 13.314], [5.681, 3.193, 18.556], [0.95, 3.45, 13.167], [3.748, 7.565, 17.213], [10.26, 5.17, 13.545], [5.605, 1.237, 14.488], [7.536, 8.332, 13.85], [10.383, 5.982, 17.148], [4.018, 0.181, 17.556], [10.507, 1.295, 19.178], [0.472, 10.262, 17.075], [8.823, 10.103, 17.12], [9.302, 0.406, 12.625], [7.395, 4.289, 19.387], [9.068, 1.463, 21.216], [3.32, 6.582, 13.048], [3.962, 6.847, 19.69], [8.722, 3.021, 15.607], [6.178, 7.472, 17.993], [5.398, 6.726, 14.014], [1.976, 2.738, 19.119], [5.092, 5.173, 17.098]]}, "run_times": ["melt and quench of 2 cells with the learned potential PET-MAD, 64 runs (174 atoms): 2,757 to 5,370 s each on 4 vCPUs (AMD EPYC, Intel Xeon).", "r²SCAN relaxation, 128 runs (174 atoms): 119 to 1,285 s each on 16 vCPUs (AMD EPYC, Intel Xeon).", "HSE06 single point, 3 runs (174 atoms): 583 to 1,109 s each on 16 vCPUs (AMD EPYC, Intel Xeon)."]}